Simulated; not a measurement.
{"title": "HBr splitting its H–Br bond, from starts over Si and NH, on bare β-Si₃N₄(10-10) (after 1 HBr)", "sort": "an anion's further protonation", "process": "chemical etching, by neutral molecules or atoms in a vacuum, with no ions, light or solvent", "equation": "*NH + HBr(g) → Br (on 1 Si) + *NH–H", "notation": "A star marks an atom that is bound to the rest of the solid, a dot a dangling bond, and (g) one molecule or atom in the gas. A cation is written with every halogen that touches it, shared ones included, and without its other anions, so that isn't its valence.", "surface": "bare β-Si₃N₄(10-10). The surface had already been through *Si + *N + HBr(g) → *Si–Br + *N–H. Each earlier step gave the lowest such product that a search found, whatever its barrier.", "molecules": ["HBr, hydrogen bromide"], "series": [{"series": "A molecule parts over two of the surface's atoms (the etchant: HBr; the proton's relay: none; the earlier steps: 1 × HBr on one anion; the atoms to which its halves are drawn: a cation and NH)", "what_changes": "the surface and its site", "here": "bare β-Si₃N₄(10-10); Si and NH"}, {"series": "A molecule parts over two of the surface's atoms (the etchant: HX; the proton's relay: none; the surface: bare β-Si₃N₄(10-10); the earlier steps: 1 × HX on one N; the atoms to which its halves are drawn: Si and NH)", "what_changes": "the halogen X", "here": "Br"}], "method": {"slab": "The slab was cut from the bulk crystal, with six planes of Si. Its lowest layers are held at the bulk's places, and their cut bonds are capped with H. Its top was annealed with the learned potential PET-MAD-S 1.6, and r²SCAN+rVV10 then chose among several forms. For this record DFT relaxed all but the 48 held atoms of the slab's 98 (Si₃₆N₄₈H₁₃Br), in a periodic cell of 11.56 by 11.56 Å at 98° (1.32 nm²) that is 22.5 Å high. The cell's sides and the held atoms' places were set beforehand, with our DFT code, another plane-wave PAW code.", "dft": "Plane-wave PAW DFT in VASP 6.6.1, with a cutoff of 500 eV, the Γ point alone, Gaussian smearing of 0.01 eV and a dipole correction. Each gas is one molecule in a box, at the same cutoff. The PAW datasets are VASP's Br_GW, H_GW, N_GW_new and Si, whose projectors are applied in real space on slabs. Structures were converged on r²SCAN+rVV10's own forces, to 0.03 eV/Å unless a doubt says otherwise, by our optimiser, in which a learned potential only chooses the next point. Each energy is then a single point from a fresh start, with its total moment held at a whole number. Where a closed shell on a slab had orbitals that polarise easily, or a narrow gap, a start with opposed moments was tried too, and a triplet if that won, if the gap was narrow or, in r²SCAN+rVV10, if one atom had filled and empty levels close together. A molecule with a small gap was tried at other total moments. Other methods began from r²SCAN+rVV10's moments, and on a slab kept an open shell's total. The lowest state is given, and that search can miss a lower one. The values in HSE06-D3(BJ), rev-vdW-DF2 and RPBE are such single points on r²SCAN+rVV10's structures, and not those methods' own minima or saddles. RPBE has no dispersion term, so can put a state that dispersion binds, as it does a large adsorbed molecule, far too high. The values on a finer k-mesh are single points on the same structures. Short launches in RPBE start each run, seed its spins, and print the charges of r²SCAN+rVV10's orbitals, which they then hold still. Their energies and forces, of which VASP can warn, aren't used. HSE06's exact exchange is on VASP's coarser grid (PRECFOCK = Fast), which by an estimate puts about 1% of such cases off by 0.02 to 0.05 eV, or over 10% of a small value.", "search": "Paths were searched with the potential PET-MAD (PET-MAD-S 1.6, learned from r²SCAN without spin), with D3(BJ) added. From 3 choices of reacting atoms it relaxed 112 poses with the bonds half made, tried to climb from 16 of them to saddles, and drove the bonds from 10 other starts, and found 14 paths, repeats included. The choices were of these sorts: over two bonded atoms; over two atoms that aren't bonded. 6 of the lowest paths were then tried in DFT. The record gives one that runs downhill from the gas if there is one, and otherwise the lowest, preferring those without side reactions. Each saddle has a negative curvature in DFT, and was followed down on both sides. A lower path, or another reaction altogether, may exist. Any barrier between the gas and the path's start wasn't searched for in DFT. Beside those counts, a second search from 40 new starts, with another learned potential, offered DFT no further path.", "zero_point_terms": "They are harmonic, from the vibrations of 9 atoms at and around the reacting bonds, with all the others held. DFT's are from central differences of 0.03 Å, which soften the turning of an X–H, so that a free H₂'s or HF's reads up to about 200i cm⁻¹. "}, "known_errors": ["This sort of step hasn't been checked against measurements. Where 17 saddles from the same search were set against experiments, mostly for small molecules on silicon and metals, r²SCAN+rVV10's energy from the gas was off by 0.38 eV on average (70% of their mean size), and too low in 16. These checks, and any counts of repeated searches, are from calculations in our DFT code, another code. The quickest 26 of 28 steps that were searched afresh in both codes had the same sort of outcome, though in one a search found only a part of the path. Their r²SCAN+rVV10 barriers and other energies differed by a mean 0.018 eV (under 2%), and by at most 0.05 eV but for two reaction energies (0.13 and 0.28 eV), whose searches probably found different products. The other 2 weren't compared.", "In a random 44 steps with a whole barrier, a harder search from another seed moved that by a mean 0.04 eV (3%), and lowered no highest saddle by over 0.05 eV, but in two it found only a barrier 0.3 or 0.5 eV (5 or 48%) higher. Of eight with a partial or stray path, it lowered one by 1.05 eV (75% of those barriers' mean). Of 11 with no barrier, it gave a saddle in one. ", "Energies are electronic ones, extrapolated to no smearing, with no zero-point, thermal or entropy terms and no spin–orbit coupling. They hold for this slab and coverage, and the slab's size wasn't varied for this case.", "A surface that earlier steps prepared may not be in its lowest form. "], "doubts": ["Some of these results are doubtful; see the notes after them."], "reacting_bonds": {"mechanism_searched": "The molecule's Br is drawn towards Si, but may end elsewhere. Its H goes to NH.", "site_and_mechanism": "over two bonded atoms", "bonds_to_form": ["N73–H100"], "bonds_to_break": ["Br99–H100"], "pairs_that_the_search_drew_together": ["Si55–Br99"], "bonds_free_to_break_or_stay": ["Si55–N73"]}, "outcome": "One saddle was found on the path.", "values": [{"quantity": "barrier, with further reactions", "definition": "The energy of the saddle less that of the path's start. It isn't that of the equation as written, since other bonds have changed too (in the saddle, N73–H98 parted or parting).", "eV": {"r²SCAN+rVV10": 0.06, "HSE06-D3(BJ)": 0.07, "rev-vdW-DF2": 0.0, "RPBE": 0.08, "r²SCAN+rVV10 on a finer k-mesh": 0.06}, "agreement": "The slab's 3 methods with dispersion span 0.07 eV.", "zero_point_term_to_add_eV": {"r²SCAN+rVV10": 0.0}}, {"quantity": "saddle's energy from the gas, with further reactions", "definition": "The energy of the saddle less that of the reactants apart. It's negative where the saddle lies below the gas's level. It isn't that of the equation as written, since other bonds have changed too (in the saddle, N73–H98 parted or parting).", "eV": {"r²SCAN+rVV10": -0.42, "HSE06-D3(BJ)": -0.47, "rev-vdW-DF2": -0.47, "RPBE": -0.01, "r²SCAN+rVV10 on a finer k-mesh": -0.41}, "agreement": "The slab's 3 methods with dispersion agree on the sign, and span 0.05 eV, or 12% of r²SCAN+rVV10's value.", "zero_point_term_to_add_eV": {"r²SCAN+rVV10": 0.04}}, {"quantity": "reverse barrier, with further reactions", "definition": "The energy of the saddle less that of the path's end. It isn't that of the equation as written, since other bonds have changed too (in the saddle, N73–H98 parted or parting; in the path's end, N73–H98 parted).", "eV": {"r²SCAN+rVV10": 3.69, "HSE06-D3(BJ)": 3.71, "rev-vdW-DF2": 3.39, "RPBE": 3.48, "r²SCAN+rVV10 on a finer k-mesh": 3.69}, "agreement": "The slab's 3 methods with dispersion span 0.32 eV, or 9% of r²SCAN+rVV10's value.", "zero_point_term_to_add_eV": {"r²SCAN+rVV10": -0.12}}, {"quantity": "adsorption energy", "definition": "The energy of the path's start less that of the reactants apart. It's negative where the gas binds, before it reacts. Only places near the reacting sites were searched.", "eV": null, "withheld_because": ["In the adsorbed state one of the surface's protons has also moved to another atom."]}, {"quantity": "reaction energy, with further reactions", "definition": "The energy of the path's end less that of the reactants apart. It's negative where the step releases energy. The product is the minimum in which this path ends, and may not be the lowest. It isn't that of the equation as written, since other bonds have changed too (in the path's end, N73–H98 parted).", "eV": {"r²SCAN+rVV10": -4.1, "HSE06-D3(BJ)": -4.18, "rev-vdW-DF2": -3.87, "RPBE": -3.49, "r²SCAN+rVV10 on a finer k-mesh": -4.1}, "agreement": "The slab's 3 methods with dispersion agree on the sign, and span 0.31 eV, or 8% of r²SCAN+rVV10's value. RPBE, without dispersion, has the same sign as r²SCAN+rVV10.", "zero_point_term_to_add_eV": {"r²SCAN+rVV10": 0.16}}], "notes": ["No rate is given, since the barrier or the vibrations that were calculated don't support one."], "states": {"about": "All of these are r²SCAN+rVV10's, unless a key names another method. An atom's number is its place in the cell, and a bonded neighbour is any atom within about 1.3 times the sum of the covalent radii, which at a saddle can be a mere contact. Energies count from the surface before the step, with any arriving gas far away. An imaginary wavenumber is from DFT's curvature along a direction that the optimiser's model gave, so its size is roughly a lower limit. Stiff vibrations are the harmonic ones above 1300 cm⁻¹, of the atoms around the reacting bonds alone. A slab's gap and edges are those of the whole thin slab at its k-points, surface states and underside included, so they aren't the material's own. Where a molecule has no bound empty level, its LUMO is a state of its box. The dipole is the whole cell's, and is positive where its positive end is on top. Bader's charges are from VASP's smooth valence density, in basins that critic2 found, and in tests lay up to 0.23 e from those of our DFT code (about 6% of Si's, and 10% of H's). ", "in_order": [{"state": "the surface before the step", "is": "a minimum", "lengths_Å": {"Si55–N73": 1.69}, "stiff_vibrations_per_cm": [3424], "bonded_neighbours_Å": {"Si55": "N73 1.69, N37 1.72, N62 1.75, N61 1.75", "N73": "H98 1.02, Si55 1.69, Si49 1.70"}, "bader_charges_e": {"Si55": 3.1, "N73": -2.01}, "gap_eV": {"r²SCAN+rVV10": 2.07, "HSE06-D3(BJ)": 2.95}, "band_edges_from_the_vacuum_eV": {"r²SCAN+rVV10": {"highest_filled": -5.23, "lowest_empty": -3.15}, "HSE06-D3(BJ)": {"highest_filled": -5.8, "lowest_empty": -2.85}}, "dipole_e_Å": -0.8}, {"state": "the arriving gas", "is": "a molecule of HBr", "lengths_Å": {"Br99–H100": 1.42}, "stiff_vibrations_per_cm": [2650], "bonded_neighbours_Å": {"Br99": "H100 1.42", "H100": "Br99 1.42"}, "bader_charges_e": {"Br99": -0.13, "H100": 0.13}, "homo_lumo_gap_eV": {"r²SCAN+rVV10": 6.77, "HSE06-D3(BJ)": 7.31}}, {"state": "the path's start", "is": "a minimum", "energy_eV": -0.47, "lengths_Å": {"N73–H100": 3.16, "Br99–H100": 1.44, "Si55–Br99": 4.13, "Si55–N73": 1.62}, "stiff_vibrations_per_cm": [2469, 3081], "bonded_neighbours_Å": {"Si55": "N73 1.62, N37 1.74, N62 1.77, N61 1.79", "N73": "Si55 1.62, Si49 1.63", "Br99": "H100 1.44, Si84 2.63", "H100": "Br99 1.44"}, "bader_charges_e": {"Si55": 3.08, "N73": -2.2, "Br99": -0.13, "H100": 0.23, "sum over the atoms from the gas": 0.1}, "gap_eV": {"r²SCAN+rVV10": 2.08, "HSE06-D3(BJ)": 2.94}, "dipole_e_Å": -0.36, "other_bonds_since_the_reactants": "N74–H98 and Si84–Br99 formed, and N73–H98 parted"}, {"state": "the saddle", "is": "a saddle", "energy_eV": -0.42, "lengths_Å": {"N73–H100": 2.16, "Br99–H100": 1.5, "Si55–Br99": 3.57, "Si55–N73": 1.63}, "angles_deg": {"Br99–H100–N73": 161, "Si55–N73–H100": 83}, "stiff_vibrations_per_cm": [1829, 3179], "bonded_neighbours_Å": {"Si55": "N73 1.63, N37 1.72, N62 1.76, N61 1.78", "N73": "Si55 1.63, Si49 1.65", "Br99": "H100 1.50, Si84 2.77", "H100": "Br99 1.50"}, "bader_charges_e": {"Si55": 3.09, "N73": -2.17, "Br99": -0.22, "H100": 0.27, "sum over the atoms from the gas": 0.05}, "gap_eV": {"r²SCAN+rVV10": 2.05, "HSE06-D3(BJ)": 2.88}, "dipole_e_Å": -0.62, "other_bonds_since_the_reactants": "N74–H98 and Si84–Br99 formed, and N73–H98 parted"}, {"state": "the path's end", "is": "a minimum", "energy_eV": -4.1, "lengths_Å": {"N73–H100": 1.01, "Br99–H100": 4.52, "Si55–Br99": 4.27, "Si55–N73": 1.69}, "stiff_vibrations_per_cm": [3210, 3561], "bonded_neighbours_Å": {"Si55": "N73 1.69, N37 1.73, N62 1.73, N61 1.75", "N73": "H100 1.01, Si49 1.69, Si55 1.69", "Br99": "Si84 2.21", "H100": "N73 1.01"}, "bader_charges_e": {"Si55": 3.11, "N73": -2.01, "Br99": -0.71, "H100": 0.5, "sum over the atoms from the gas": -0.21}, "gap_eV": {"r²SCAN+rVV10": 2.12, "HSE06-D3(BJ)": 2.98}, "dipole_e_Å": -0.67, "other_bonds_since_the_reactants": "N74–H98 and Si84–Br99 formed, and N73–H98 parted"}]}, "structures": {"about": "Positions in Å of the reacting groups and the atoms that hold them, with the vacuum along +z. The minima and saddles are r²SCAN+rVV10's. The slab is periodic in its plane, so two bonded atoms may be printed a cell apart.", "the path's start": "N37 7.29 0.62 9.90; Si49 5.55 -1.34 11.37; Si55 7.36 0.72 11.64; N61 6.94 2.43 11.91; N62 9.07 0.46 12.02; N73 6.48 -0.44 12.36; Si84 10.11 1.63 12.53; Br99 9.59 1.21 15.07; H100 8.44 0.45 14.68", "the saddle": "N37 7.27 0.61 9.88; Si49 5.58 -1.31 11.39; Si55 7.39 0.75 11.60; N61 6.97 2.46 11.87; N62 9.11 0.49 11.87; N73 6.54 -0.40 12.38; Si84 10.10 1.64 12.53; Br99 8.80 0.90 14.87; H100 7.78 0.17 14.05", "the path's end": "N37 7.25 0.58 9.93; Si49 5.47 -1.41 11.30; Si55 7.42 0.77 11.64; N61 6.92 2.41 11.94; N62 9.06 0.44 12.09; N73 6.43 -0.44 12.30; Si84 10.09 1.60 12.82; Br99 9.96 1.41 15.01; H100 6.21 -0.42 13.28"}, "notes_on_the_results": {"doubts": ["This is the cleaved face, on which half of the threefold Si atoms have sunk towards a fourth N. It has states in the gap.", "By the path's start, N73–H98 parted too. The search didn't ask for that, and the energies include it.", "One of the potential's lowest adsorbed complexes reacted as DFT relaxed it, by this step or another, so there may be a way with no barrier."]}, "run_times": ["search for the lowest product with the learned potential PET-MAD and D3(BJ), 2 runs (98 to 100 atoms): 320 to 488 s each on 16 vCPUs (AMD EPYC).", "r²SCAN+rVV10 relaxation in VASP, with the learned potential PET-MAD choosing the steps, 8 runs (96 to 100 atoms): 196 to 752 s each on 32 vCPUs (AMD EPYC, Intel Xeon).", "r²SCAN+rVV10 single point in VASP, after a rough start in RPBE, 15 runs (96 to 100 atoms): 151 to 301 s each on 32 vCPUs (AMD EPYC, Intel Xeon).", "r²SCAN+rVV10 relaxation of a molecule in VASP, with the learned potential PET-MAD choosing the steps (2 atoms): 61 s on 8 vCPUs (AMD EPYC).", "r²SCAN+rVV10 single point of a molecule in VASP, after a rough start in RPBE, 2 runs (2 atoms): 43 to 95 s each on 8 vCPUs (AMD EPYC, Intel Xeon).", "relaxations with the learned potential PET-MAD and D3(BJ) (98 atoms): 246 s on 8 vCPUs (AMD EPYC).", "search for the step's paths with the learned potential PET-MAD and D3(BJ) (100 atoms): 3,693 s on 16 vCPUs (AMD EPYC).", "starts for a second search with the learned potential PET-MAD and D3(BJ) (100 atoms): 319 s on 8 vCPUs (AMD EPYC).", "searches for saddles and their ends with a learned potential, and not DFT (100 atoms): 186 s on one shared H100.", "r²SCAN+rVV10 search for saddles and their ends in VASP, with the learned potential PET-MAD choosing the steps (100 atoms): 6,194 s on 32 vCPUs (Intel Xeon).", "rev-vdW-DF2 single point of a molecule in VASP, after a rough start in RPBE (2 atoms): 32 s on 8 vCPUs (AMD EPYC).", "RPBE single point of a molecule in VASP, after a rough start in RPBE (2 atoms): 15 s on 8 vCPUs (AMD EPYC).", "HSE06-D3(BJ) single point of a molecule in VASP, after a rough start in RPBE (2 atoms): 23 s on 8 vCPUs (AMD EPYC).", "rev-vdW-DF2 single point in VASP, after a rough start in RPBE, 4 runs (98 to 100 atoms): 117 to 139 s each on 16 vCPUs (AMD EPYC, Intel Xeon).", "RPBE single point in VASP, after a rough start in RPBE, 4 runs (98 to 100 atoms): 88 to 118 s each on 16 vCPUs (AMD EPYC, Intel Xeon).", "HSE06-D3(BJ) single point in VASP, after a rough start in RPBE, 4 runs (98 to 100 atoms): 270 to 338 s each on 32 vCPUs (AMD EPYC, Intel Xeon).", "r²SCAN+rVV10 force constants by finite differences in VASP, 4 runs (98 to 100 atoms): 1,955 to 3,150 s each on 32 vCPUs (AMD EPYC).", "r²SCAN+rVV10 force constants by finite differences in VASP (2 atoms): 238 s on 8 vCPUs (AMD EPYC)."]}